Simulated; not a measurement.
{"property": "formation energy and charge levels of a defect in a 2D semiconductor or insulator", "host": "monolayer GaS (GaSe type)", "formula": "GaS", "defect": "F on a site of S", "symbol": "F_S", "series": ["Atoms on a site of S, in monolayer GaS, with what is put in changing", "Monolayers with F on the site of an anion, with the host changing"], "method": "Plane-wave PAW DFT in our DFT code, on a free-standing monolayer that repeats only in its plane, with no symmetry and no vibrations. r²SCAN+rVV10 made 71 rough relaxations in a cell of 48 sites at one k-point, from different sites, remade bonds, random moves and net spins, and from the lowest neutral shapes among 120 relaxations in the learned potential PET-MAD and in another. r²SCAN+rVV10 relaxed the lowest few at each charge in the main cell of 144 sites at Γ, and HSE06, which has no dispersion here, relaxed the lowest few of those, and each charge's shape at the next. r²SCAN+rVV10 also tried HSE06's lowest. rev-vdW-DF2 relaxed only r²SCAN+rVV10's lowest, or failing that HSE06's. Each of these three functionals has its own lattice, which is held. Forces were brought under 0.025 eV/Å. The charges from −2 to +2 were tried. The screened hybrid is a single point on HSE06's structure. It is r²SCAN with a share of exact exchange that follows the sheet's calculated screening, from 15% at short range to 100% at long range. Spin–orbit coupling is only in the values that name it, which are single points with any moment along the normal. Each listed charge's lowest state in the main cell was tested by our DFT code's search for lower electronic states. A charged cell is corrected to a lone defect by our own form of the dielectric-slab correction (after Komsa and others, Phys. Rev. X 4, 031044), with r²SCAN+rVV10's static polarisabilities and the far atoms' potentials.", "lab_check_and_known_error": "This kind missed its lab check for levels, sites and ionisation energies, and passed it for the type of doping. The levels were measured by tunnelling in Mo and W dichalcogenides on substrates, while these sheets are free, and are themselves uncertain by 0.1 to 0.35 eV. With spin–orbit shifts added, HSE06's one-electron levels missed 21 measured depths by 0.30 eV on average (14% of the gap, against a mark of 10%), mostly by being shallower, and ordered 87% of clearly different pairs rightly. Its charge transition levels missed 12 by 0.29 eV (15%), the screened hybrid's by 0.27 (14%), and both ordered only 55% rightly. HSE06 had the measured type of doping in 24 of 26 cases, and the site, shape or spin in 10 of 14, some of them measured on thicker crystals, and two hosts' ionisation energies missed by 3% on average. Before doubtful measurements were set aside those were 25 of 29, 10 of 15 and, for three hosts, 6%. No formation energy was checked against a measurement. In r²SCAN+rVV10, and mostly in Mo and W dichalcogenides, a cell about twice as large moved formation energies and levels by 0.02 eV on average (under 1% of the mean energy or gap), though a shallow carrier's can move by 0.2. In that functional VASP repeated 49 formation energies to 0.02 eV on average (0.7% of their mean size), and 99 levels to under 0.01 eV (0.3% of the gap). In 59 cases from across this kind, a search with three times the starts found an HSE06 state that was over 0.1 eV lower (4% of a typical gap) at 10 of 195 charges, by up to 0.85 eV, though at none in a Mo or W dichalcogenide.", "definitions": "A defect counts as named while its guests stay near their sites and no other atom leaves its own by most of a bond. Other defects of the same atoms, such as swaps, weren't searched in full. Charge transition levels are thermodynamic, between the lowest shapes and spins found at each charge, and include the weakly screened energy of charging a sheet in vacuum. Of the band gaps, only the screened hybrid's and G₀W₀'s have that energy too, so a level just beyond another method's edge (a negative depth) can be inside a free sheet's gap. The screened hybrid's depths can be a few tenths of an eV too large, as its gap is mostly wider than G₀W₀'s and lacks spin–orbit coupling. A substrate or a dielectric would narrow the gap, and make donors and acceptors shallower. A carrier spreads over the cell if its mean weight on the outer half of the atoms is over 60% of that on all. A charge that is only such a carrier isn't counted, and a method that doesn't hold a charge has no value for its levels. A defect that is positive at mid-gap acts as a donor, and one that is negative as an acceptor, while a neutral one may still be a deep trap. There two charges are given where a level lies within 0.1 eV, and a neutral defect's spread carrier counts as given up. The screening length is 2π times the in-plane polarisability. One-electron levels are Kohn–Sham eigenvalues above that method's valence band, aligned by the far atoms with no charge correction. They're among the ten bands on either side of the last filled one, less those that spread over the cell. Without spin or spin–orbit coupling each holds two electrons. HSE06's solid reservoirs have r²SCAN+rVV10's cells, which are scaled to its own minimum unless they hold layers, chains or molecules. In a limit that is rich in one of the host's elements, the monolayer sets the other's, and no further compound is considered. A method in which the monolayer is unstable against its elements has no such limits. Heights count from the bent sheet, and nearest atoms are in Å from the defect's middle, with z along the normal. Moments are Hirshfeld's. A small v is a vacancy.", "notes": ["F_S(+1) is counted, in r²SCAN+rVV10 and the runs that start from it, with another shape. There: One F lies 0.59 Å inwards from a site of S, with 3 Ga at 2.16, 2.18 and 2.20 Å.", "At the charge +2, r²SCAN+rVV10 didn't hold a further hole at the defect.", "In r²SCAN+rVV10 the level to the charge -2 lies well inside the conduction band, and isn't listed."], "host_values": {"lattice_constants_Å": {"HSE06": [3.598], "r²SCAN+rVV10": [3.577], "rev-vdW-DF2": [3.61]}, "bonds_in_HSE06_Å": {"Ga–S": [2.33], "Ga–Ga": [2.46]}, "band_gap_eV": {"HSE06": 3.24, "screened hybrid": 4.29, "r²SCAN+rVV10": 2.81, "rev-vdW-DF2": 2.43, "r²SCAN+rVV10 with spin–orbit coupling": 2.8, "G₀W₀ from r²SCAN, on HSE06's structure": 4.25}, "valence_band_from_the_vacuum_eV": {"HSE06": -6.78, "screened hybrid": -7.34, "r²SCAN+rVV10": -6.49, "rev-vdW-DF2": -6.45, "r²SCAN+rVV10 with spin–orbit coupling": -6.49}, "static_screening_length_in_r²SCAN+rVV10_Å": 32.8, "carriers_trapped_by_the_perfect_sheet": {"about": "In the same cells and methods, the sheet with no defect was searched for a pair of holes or of electrons that traps itself, from joined atoms and broken bonds, and in HSE06 for a single carrier, from a few distortions. A positive depth means that they are lower trapped than in the band, and a negative one that the state is metastable. No barrier to trapping was calculated, and none of this was checked against a measurement.", "states": [{"carriers": "two electrons", "structure_in_HSE06": "Of the host's atoms, these have drawn together: Ga–Ga from 4.36 to 2.71 Å. Of the host's atoms, these have drawn apart: Ga–S from 2.33 to 3.26 Å and Ga–S from 2.33 to 3.27 Å.", "transition": "(0/-2)", "below_the_conduction_band_eV": {"HSE06": -0.64, "screened hybrid": -0.13, "r²SCAN+rVV10": -0.77}}, {"carriers": "a hole", "structure_in_HSE06": "No bond is made or broken. The largest moment is 0.12 μB, on Ga.", "transition": "(+1/0)", "above_the_valence_band_eV": {"HSE06": -0.27, "screened hybrid": 0.25}}, {"carriers": "two holes", "structure_in_HSE06": "Of the host's atoms, these have drawn apart: Ga–Ga from 2.46 to 4.32 Å.", "transition": "(+2/0)", "above_the_valence_band_eV": {"HSE06": -0.43, "screened hybrid": 0.01, "r²SCAN+rVV10": -0.83}}]}, "formation_energy_eV_per_formula_unit": {"HSE06": -1.55, "r²SCAN+rVV10": -1.46, "rev-vdW-DF2": -1.28}}, "formation_energy_when_neutral_eV": {"from F₂ gas and α-S": {"HSE06": -0.49, "r²SCAN+rVV10": -0.67, "rev-vdW-DF2": -0.76}, "on the two limits": "They are lower bounds, since a guest's own compounds with the host's elements may form first, which can raise them by several eV.", "Ga-rich, with F from F₂ gas": {"HSE06": -2.04, "r²SCAN+rVV10": -2.14, "rev-vdW-DF2": -2.04}, "S-rich, with F from F₂ gas": {"HSE06": -0.49, "r²SCAN+rVV10": -0.67, "rev-vdW-DF2": -0.76}}, "charge_with_the_Fermi_level_at_mid_gap": {"HSE06": "+1", "screened hybrid": "+1 or 0", "r²SCAN+rVV10": "+1 or 0", "rev-vdW-DF2": "+1"}, "charges_stable_within_the_gap": {"HSE06": [1, 0, -1], "screened hybrid": [1, 0, -1]}, "charge_transition_levels": [{"transition": "(+1/0)", "caution": "Some of these results are doubtful; see the notes after them.", "from_the_vacuum_eV": {"HSE06": -4.98, "screened hybrid": -5.09, "r²SCAN+rVV10": -5.03, "rev-vdW-DF2": -5.13, "r²SCAN+rVV10 with spin–orbit coupling": -5.03}, "above_the_valence_band_eV": {"HSE06": 1.8, "screened hybrid": 2.24, "r²SCAN+rVV10": 1.47, "rev-vdW-DF2": 1.32, "r²SCAN+rVV10 with spin–orbit coupling": 1.47}, "below_the_conduction_band_eV": {"HSE06": 1.44, "screened hybrid": 2.05, "r²SCAN+rVV10": 1.34, "rev-vdW-DF2": 1.11, "r²SCAN+rVV10 with spin–orbit coupling": 1.34}, "notes_on_the_results": {"caution": ["At the charge +1, r²SCAN+rVV10 has another shape or spin than HSE06, and rev-vdW-DF2 starts from that."]}}, {"transition": "(0/-1)", "from_the_vacuum_eV": {"HSE06": -4.49, "screened hybrid": -4.51, "r²SCAN+rVV10": -4.53, "rev-vdW-DF2": -4.75, "r²SCAN+rVV10 with spin–orbit coupling": -4.53}, "above_the_valence_band_eV": {"HSE06": 2.28, "screened hybrid": 2.83, "r²SCAN+rVV10": 1.97, "rev-vdW-DF2": 1.7, "r²SCAN+rVV10 with spin–orbit coupling": 1.96}, "below_the_conduction_band_eV": {"HSE06": 0.96, "screened hybrid": 1.46, "r²SCAN+rVV10": 0.84, "rev-vdW-DF2": 0.73, "r²SCAN+rVV10 with spin–orbit coupling": 0.84}}], "agreement_of_the_methods": "HSE06, r²SCAN+rVV10 and rev-vdW-DF2 agree on the sign of the formation energy from the elements, and span 0.27 eV, or 36% of the largest. HSE06, screened hybrid, r²SCAN+rVV10 and rev-vdW-DF2 agree on its charge at mid-gap, though a level lies close to there. From the vacuum, the 4 functionals' (+1/0) levels span 0.15 eV, or 5% of HSE06's gap. From the vacuum, the 4 functionals' (0/-1) levels span 0.26 eV, or 8% of HSE06's gap.", "states": [{"charge": 1, "method": "HSE06", "net_spin_μB": 0, "structure": "One F lies 0.60 Å inwards and 0.27 Å sideways from a site of S, with 2 Ga at 2.05 Å. From it, that site's other neighbours are 1 Ga at 2.66 Å.", "Bader_charges_e": ["F -0.81"], "one_electron_levels_in_the_gap_eV": {"HSE06": ["2.52: empty, 64% on Ga, 28% on S, 9% on F"], "r²SCAN+rVV10 with spin–orbit coupling": ["2.09 (×2): empty"]}, "charge_correction_eV": 0.78, "nearest_atoms": ["F 0.00 0.00 1.62", "Ga -0.18 -1.98 1.09", "Ga 1.62 1.14 1.09", "Ga -2.25 1.30 1.03", "S 1.56 -2.94 2.25", "S 3.32 0.12 2.25", "S 1.51 3.15 2.25", "S -1.97 -2.89 2.25", "S -2.02 3.21 2.26", "S -3.79 0.15 2.26", "Ga -0.22 -1.95 -1.37", "Ga 1.58 1.16 -1.37"], "next_states_found": [{"higher_by_eV": {"HSE06": 0.01}, "net_spin_μB": 0, "structure": "One F lies 0.63 Å inwards from a site of S, with 3 Ga at 2.17, 2.19 and 2.23 Å."}]}, {"charge": 0, "method": "HSE06", "net_spin_μB": 1, "structure": "One F lies 0.31 Å inwards and 0.68 Å sideways from a site of S, with 2 Ga at 1.97 Å. From it, that site's other neighbours are 1 Ga at 2.92 Å.", "largest_moments_μB": ["Ga 0.38", "Ga 0.10", "F 0.05"], "Bader_charges_e": ["F -0.82"], "one_electron_levels_in_the_gap_eV": {"HSE06": ["1.64: up, filled, 65% on Ga, 27% on S, 8% on F", "2.74: down, empty, 64% on Ga, 29% on S, 7% on F"], "r²SCAN+rVV10 with spin–orbit coupling": ["1.44: filled", "2.24: empty"]}, "nearest_atoms": ["F 0.00 0.00 1.96", "Ga -0.51 -1.74 1.18", "Ga 1.25 1.31 1.18", "Ga -2.42 1.40 1.11", "S 1.24 -2.79 2.29", "S 3.04 0.33 2.29", "S 1.15 3.36 2.28", "S -2.34 -2.68 2.28", "Ga 3.04 -1.76 1.23", "S -4.19 0.37 2.27", "S -2.42 3.44 2.27"], "next_states_found": [{"higher_by_eV": {"HSE06": 0.11}, "net_spin_μB": 1, "structure": "One F lies 0.48 Å inwards and 0.50 Å sideways from a site of S, with 2 Ga at 1.98 Å. From it, that site's other neighbours are 1 Ga at 3.38 Å."}]}, {"charge": -1, "method": "HSE06", "net_spin_μB": 0, "structure": "One F lies 0.89 Å sideways from a site of S, with 1 Ga at 1.85 Å. From it, that site's other neighbours are 2 Ga at 2.19 and 2.94 Å. Of the host's atoms, these have drawn together: Ga–Ga from 3.60 to 2.62 Å.", "Bader_charges_e": ["F -0.81"], "one_electron_levels_in_the_gap_eV": {"HSE06": ["0.06: filled, 64% on S, 36% on Ga", "0.18: filled, 64% on S, 36% on Ga", "1.20: filled, 62% on Ga, 33% on S, 5% on F"], "r²SCAN+rVV10 with spin–orbit coupling": ["0.06 (×2): filled", "0.18 (×2): filled", "1.13 (×2): filled"]}, "charge_correction_eV": 0.78, "nearest_atoms": ["F 0.00 0.00 2.33", "Ga 1.47 0.42 1.28", "Ga -1.90 -0.27 1.29", "Ga -0.74 -2.61 1.20", "S 1.49 2.49 2.32", "S -2.14 2.15 2.27", "S 3.19 -0.74 2.32", "S 1.21 -3.72 2.24", "Ga -0.43 3.33 1.28", "S -4.00 -0.86 2.32"], "next_states_found": [{"higher_by_eV": {"HSE06": 0.01}, "net_spin_μB": 0, "structure": "One F lies 0.18 Å outwards and 0.83 Å sideways from a site of S, with 1 Ga at 1.81 Å. From it, that site's other neighbours are 2 Ga at 2.63 and 2.72 Å. Of the host's atoms, these have drawn together: Ga–Ga from 3.60 to 2.62 Å."}, {"higher_by_eV": {"HSE06": 0.25}, "net_spin_μB": 0, "structure": "One F lies 0.10 Å outwards and 0.95 Å sideways from a site of S, with 2 Ga at 1.97 Å. From it, that site's other neighbours are 1 Ga at 2.97 Å. Around a taken site of S, Ga–Ga has closed from 3.60 to 3.14 Å."}]}], "lowest_neutral_shapes_of_the_search": [{"method": "r²SCAN+rVV10, roughly, in the small cell", "above_the_lowest_eV": 0.0, "net_spin_μB": 1, "structure": "One F lies 0.27 Å inwards and 0.69 Å sideways from a site of S, with 2 Ga at 1.97 Å. From it, that site's other neighbours are 1 Ga at 2.89 Å."}, {"method": "r²SCAN+rVV10, roughly, in the small cell", "above_the_lowest_eV": 0.14, "net_spin_μB": 1, "structure": "One F lies 0.45 Å inwards and 0.46 Å sideways from a site of S, with 2 Ga at 1.97 Å. From it, that site's other neighbours are 1 Ga at 3.34 Å."}], "run_times": ["r²SCAN+rVV10 single point in our DFT code (48 atoms): 14 s on 4 vCPUs (AMD EPYC).", "r²SCAN+rVV10 rough relaxations of the search, up to eight in turn, in our DFT code, 15 runs (48 atoms): 78 to 3,225 s each on 4 vCPUs (AMD EPYC, Intel Xeon).", "relaxations with a learned potential, and not DFT (48 atoms): 3 s on one shared H100.", "relaxations with the learned potential PET-MAD, and not DFT (48 atoms): 141 s on 16 vCPUs (AMD EPYC).", "r²SCAN+rVV10 single point in our DFT code, 5 runs (144 atoms): 40 to 215 s each on 16 vCPUs (AMD EPYC, Intel Xeon).", "r²SCAN+rVV10 relaxation in our DFT code, 9 runs (144 atoms): 106 to 863 s each on 16 vCPUs (AMD EPYC, Intel Xeon).", "HSE06 single point in our DFT code (144 atoms): 17 s on one H200.", "HSE06 relaxation in our DFT code, 9 runs (144 atoms): 14 to 25 s each on one H200.", "HSE06 search for a lower electronic state in our DFT code, 3 runs (144 atoms): 40 to 49 s each on one H200.", "HSE06 search for a lower electronic state in our DFT code, in which at least one calculation stopped for want of memory, 2 runs (144 atoms): 1,868 to 2,004 s each on 16 vCPUs (AMD EPYC).", "HSE06 search for a lower electronic state in our DFT code, 2 runs (144 atoms): 1,874 to 3,011 s each on 60 vCPUs (Intel Xeon).", "r²SCAN+rVV10 search for a lower electronic state in our DFT code, 4 runs (144 atoms): 173 to 288 s each on 16 vCPUs (AMD EPYC).", "screened hybrid single point in our DFT code (144 atoms): 36 s on one H200.", "screened hybrid single point with a search for a lower electronic state in our DFT code, 3 runs (144 atoms): 47 to 126 s each on one H200.", "rev-vdW-DF2 single point in our DFT code (144 atoms): 67 s on 16 vCPUs (AMD EPYC).", "rev-vdW-DF2 relaxation with a search for a lower electronic state in our DFT code, 3 runs (144 atoms): 125 to 265 s each on 16 vCPUs (AMD EPYC).", "r²SCAN+rVV10 spin–orbit single point in our DFT code (144 atoms): 14 s on one H200.", "r²SCAN+rVV10 spin–orbit single point with a search for a lower electronic state in our DFT code, 3 runs (144 atoms): 13 to 34 s each on one H200."]}